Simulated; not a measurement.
{"formula": "La2Ir", "space_group": "P4_2/mnm", "property": "electric field gradients and quadrupole couplings", "method": {"name": "r²SCAN", "program": "dft", "known_error": "These runs use's own PAW data, which differ from the ground state's."}, "notes": ["The gradients are for atoms at rest. Vzz is the tensor's principal value of largest size. A coupling is the size of eQVzz/h, for the isotope's tabulated quadrupole moment Q (Stone, IAEA, INDC(NDS)-0833, 2021).", "Spin–orbit coupling is left out, which can move the gradients at and beside Ir. In our tests it moved some heavy elements' by next to nothing, and Bi's in Bi₂Se₃ by over half."], "caution": "Some of these results are doubtful; see the notes after them.", "structure": {"cell": {"a": 6.85, "c": 4.32}, "sites": [["La", "4f", 0.3068, 0.3068, 0], ["Ir", "2a", 0, 0, 0]], "relaxed_in": "r²SCAN", "starting_structure": "a calculated one from the Alexandria database"}, "values": {"sites": {"La": {"Vzz_1e21_V_per_m2": 6.17, "asymmetry": 0.51, "isotope": "139La", "quadrupole_coupling_size_MHz": 30.7, "highest_NQR_line_MHz": 6.41}, "Ir": {"Vzz_1e21_V_per_m2": -17.6, "asymmetry": 0.75, "Vzz_axis": "at right angles to c (towards a neighbouring La)", "isotope": "191Ir", "quadrupole_coupling_size_MHz": 347, "highest_NQR_line_MHz": 189}}}, "ground_state": {"method": "r²SCAN", "program": "dft", "energy_above_hull_meV_per_atom": 6, "magnetic_order": "none"}, "notes_on_the_results": {"notes": ["By Löwdin's projections in the DFT code, Ir's d orbitals hold 8.11 electrons, and dxy + dx²−y² − (dxz + dyz)/2 − dz² is +0.02, with z along the axis of Vzz. These counts move charge from anions to cations, so they compare only between sites with like neighbours, and to about 0.03 electron. A positive imbalance makes Vzz more positive, but uneven p orbitals, which aren't counted, often outweigh it.", "The gradient at Ir is less sure than the known error says.", "At La, a coarser mesh of k-points may change the gradient by up to a quarter, or by 0.04 × 10²¹ V/m² where it is small.", "The remaining notes are on the crystal's structure and ground state.", "The crystal's relaxation began in space group Pnnm with 6 atoms in the primitive cell, and ended within 0.03 Å of the higher symmetry of space group P4_2/mnm.", "The crystal lies 6 meV per atom above another structure of this formula, one from Alexandria in space group Pnma."]}, "run_times": {"this_property": ["r²SCAN single point with electric field gradients (6 atoms, 1,944 k-points): 4.0 min on 4 vCPUs (Intel Xeon).", "r²SCAN single point with electric field gradients on a coarser k-mesh as a check (6 atoms, 924 k-points): 52 s on 4 vCPUs (Intel Xeon).", "r²SCAN single point (6 atoms, 400 k-points): 22 s on 4 vCPUs (AMD EPYC).", "Together these used 21 vCPU-minutes."]}}